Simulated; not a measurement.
{"formula": "NiRh2Pt6", "space_group": "C2/m", "property": "magnetocrystalline anisotropy and orbital moments", "method": {"name": "r²SCAN with spin–orbit coupling, in the projected form, by second variation, summed by tetrahedra, without the spins' canting", "program": "dft", "known_error": "On 20 ferromagnetic metals in our tests, given their measured structures and orders, it had the measured easy direction for 16 and the anisotropy constant within a factor of two for 10, but another order can reverse its sign. r²SCAN has no unique form for spins that can tilt. On 60 random magnets with small cells, in the DFT code but with smearing, older PAW data and coarser k-meshes, the spin–orbit part in its multicollinear form, which we trust less, differed from the projected form's by a median of 21%, and had the other sign for 6."}, "notes": ["The anisotropy field is 2K/M, the magnetic hardness is √(K/μ₀M²), and the bound on the energy product is for a coercivity as large as that field.", "With so heavy an element, second variation can be a third off a self-consistent result.", "The anisotropy is for 0 K, and includes the dipolar energy. We haven't tested the orbital moments against measurements.", "An element's sites are numbered as they come in the structure.", "The remaining notes are on the crystal's structure and ground state.", "The magnetic orders were compared without spin–orbit coupling, which is strong on Rh, and can change which is lowest.", "r²SCAN can give a metal moments that are too large, or that the real one lacks, and can choose the wrong order."], "values": {"anisotropy_constant_MJ_per_m3": 2.1, "anisotropy_energy_meV_per_magnetic_atom": 0.57, "easy_axis": "[−0.10 0 1]", "hard_axis": "b", "direction_is_clear_of_the_k_point_error": true, "anisotropy_field_T": 13, "magnetic_hardness_parameter": 3.98, "bound_on_the_energy_product_kJ_per_m3": 33, "spin_magnetisation_T": 0.41, "orbital_moments_μB": {"spins along [−0.10 0 1]": {"Ni": 0.017, "Rh": 0.037, "Pt1": 0.051, "Pt2": 0.074, "Pt3": 0.088}, "spins along [1 0 0.42]": {"Ni": 0.003, "Rh": 0.015, "Pt1": 0.075, "Pt2": 0.072, "Pt3": 0.089}}}, "structure": {"cell": {"a": 8.685, "b": 3.875, "c": 8.21, "beta": 108.22}, "sites": [["Ni", "2a", 0, 0, 0], ["Rh", "4i", 0.3351, 0, 0.4469], ["Pt", "4i", 0.0012, 0, 0.3297], ["Pt", "4i", 0.3333, 0, 0.1089], ["Pt", "4i", 0.3339, 0, 0.7778]], "relaxed_in": "r²SCAN", "starting_structure": "a calculated one from the Alexandria database"}, "ground_state": {"method": "r²SCAN", "program": "dft", "energy_above_hull_meV_per_atom": 17, "magnetic_order": "ferromagnetic"}, "notes_on_the_results": {"notes": ["Spin–orbit coupling is added to the collinear state by second variation. In r²SCAN the spin moments within atomic spheres are Ni 1.13, Rh 0.85, Pt1 0.34, Pt2 0.29, Pt3 0.35 μB. The magnetic atoms are taken to be those of Ni and Rh.", "The easiest direction is [−0.10 0 1]. Spins along [1 0 0.42] cost 0.57 meV per magnetic atom more, and along b, the hardest, 0.84. The barrier between the first two is K = 2.10 MJ/m³, to within about 0.35 from the k-points and how they are summed.", "In meV per magnetic atom, the energy along [1 0 0.42] less that along [−0.10 0 1] is made of +0.77 from spin–orbit coupling in second variation with smearing, −0.19 from removing the smearing and +0.00 from the dipolar fields between the atoms (without a sample's shape). Half the change in each element's spin–orbit energy is Ni −0.03, Rh +0.30, Pt +0.14. That splits what two elements cause together equally between them, and would add up to the first part if second order were exact. Here the shares add up to +0.41, which is far from it, so they are at best a rough guide to which element causes the anisotropy.", "Orbital moments are means over a site's atoms, projected on orthogonalised (Löwdin) atomic orbitals, in second variation, and positive where parallel to the atom's spin.", "The dipolar part is summed over the spin density of the run without spin–orbit coupling. It leaves out each atom's field on itself, taking an atom to be all the points that lie nearest to it.", "In its projected form, r²SCAN sees the spin density only along the direction that is being tested, so a tilt of the spins away from that direction has no exchange field. Symmetry lets the spins cant when they lie along some of these directions. The projected form leaves out the energy of that canting, which can exceed the whole anisotropy, and reverse its sign.", "The finest k-mesh has 8,100 points. The directions' energies are summed on it by tetrahedra, which have no smearing but converge more slowly with the k-mesh. The density, the spin and orbital moments and the elements' shares have a Gaussian smearing of 0.1 eV. The PAW data and the cutoff, of 627 eV, are the defaults of the DFT code."]}, "run_times": {"this_property": ["r²SCAN single point (9 atoms, 300 k-points, spin-polarised): 53 s on 8 vCPUs (Intel Xeon).", "NumPy and SciPy, dipolar sum over the spin density: 4 s on 8 vCPUs (Intel Xeon).", "r²SCAN single point with force-theorem magnetic anisotropy, continued from the converged state, 3 runs (9 atoms, 300 k-points, spin-polarised): from 80 s to 14 min (8,100-point k-mesh for the non-self-consistent bands) on 8 vCPUs (Intel Xeon), summing to 21 min.", "Together these used 2.9 vCPU-hours."]}}